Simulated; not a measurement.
{"formula": "AcMn2O6", "space_group": "P-31m", "property": "magnetic ground state among collinear orders", "method": {"name": "r²SCAN+U (U = 1.7 eV on Mn)", "program": "dft", "known_error": "On oxides and halides with a U in our tests, it told rightly whether a magnet has a net moment or is an antiferromagnet in 158 of 184, missed measured ordered moments by 0.3 μB on average, and gave an order to 10 of 11 that really have none."}, "notes": ["The moments are spins alone, and a site's is that within a sphere whose radius is about 0.4 of its atom's shortest bond.", "The values with spin–orbit coupling rest on a further run, with no atom moved and the spins started along c. All the others leave it out.", "The polarisation is averaged over about 0.1 eV."], "caution": "Some of these results are doubtful; see the notes after them.", "structure": {"cell": {"a": 4.972, "c": 5.343}, "sites": [["Mn", "2c", "1/3", "2/3", 0], ["Ac", "1b", 0, 0, 0.5], ["O", "6k", 0.3859, 0, 0.1994]], "relaxed_in": "r²SCAN+U (U = 1.7 eV on Mn)", "starting_structure": "a calculated one from the Open Quantum Materials Database"}, "values": {"magnetic_order": "ferromagnetic", "kind_of_order_is_decided_in_this_method": true, "net_moment_μB_per_formula_unit": 5.0, "magnetisation_T": 0.51, "site_moments_μB": {"Mn": 2.47, "O": -0.11}, "spin_polarisation_at_fermi_level_percent": 100, "whole_band_gap_of_the_insulating_spin_eV": 3.42, "with_spin_orbit": {"sizes_of_spin_moments_μB": {"Mn": 2.47}, "net_spin_moment_μB_per_formula_unit": 5.02}, "without_it_on_the_same_k_points": {"sizes_of_spin_moments_μB": {"Mn": 2.46}, "net_spin_moment_μB_per_formula_unit": 5.0}, "list_of_orders": [{"order": "parallel spins", "energy_meV_per_magnetic_atom": 0}, {"order": "spins opposed in none of the Mn–Mn pairs at 2.87 Å and half at 5.34 Å", "energy_meV_per_magnetic_atom": 17.3}, {"order": "spins opposed in 1/3 of the Mn–Mn pairs at 2.87 Å and all at 5.34 Å", "energy_meV_per_magnetic_atom": 30}, {"order": "spins opposed in 2/3 of the Mn–Mn pairs at 2.87 Å and none at 5.34 Å", "energy_meV_per_magnetic_atom": 50}, {"order": "spins opposed in all of the Mn–Mn pairs at 2.87 Å and all at 5.34 Å", "energy_meV_per_magnetic_atom": 101}]}, "ground_state": {"method": "r²SCAN+U", "program": "dft", "energy_above_hull_meV_per_atom": 50}, "notes_on_the_results": {"notes": ["By their coarse meshes of k-points, the list's energies can be several meV off.", "This is the lowest state found from 19 collinear starts. The list's distances and energies, per Mn, are from rougher runs with fewer k-points, on the structure relaxed from parallel spins. An order that turns over less often, as with two layers up and two down, or unevenly, as with one spin in four, lies closer to parallel spins, at +17.3 meV per Mn in the rougher runs, but isn't counted as the best other state. The list leaves out further states, from +52 up.", "The Mn ions lie on a symmetry axis and, by a rough count from the net moment, may have their d level partly filled. Uniform strains that split it led to no clearly lower state, but no run started from a Jahn–Teller distortion that alternates from ion to ion. So r²SCAN+U could have missed a gap that needs such a distortion, or an order of the orbitals or charges.", "The electrons with a U may settle in several states, and this is the lowest that a search found in this cell.", "It is a half-metal, with its gap in the minority spin.", "The crystal comes out as a metal with its U, which suits insulators: a U favours moments, and an order of charges or orbitals that would open a gap can be missed."]}}